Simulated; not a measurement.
{"title": "Sb in place of Si, by its depth in Si(001)-2×1, strained by +1.5% in its plane", "sort": "surface segregation", "process": "epitaxy on Si from the vapour, or its doping, pretreatment or contamination", "equation": "Sb (deep) + Si (shallow) → Sb (shallow) + Si (deep)", "surface": "Si(001)-2×1, strained by +1.5% in its plane: rows of dimers, eight to a cell. It is clean.", "series": [{"series": "surface segregation, as the dopant changes (crystal: Si; face: (001)-2×1; cover: none; strain: strained by +1.5% in its plane)", "what_changes": "the dopant", "here": "Sb"}, {"series": "surface segregation, as the strain changes (dopant: Sb; crystal: Si; face: (001)-2×1; cover: none)", "what_changes": "the strain", "here": "strained by +1.5% in its plane"}, {"series": "surface segregation, as the cover changes (dopant: Sb; crystal: Si; face: (001)-2×1; strain: strained by +1.5% in its plane)", "what_changes": "the cover", "here": "none"}], "method": {"slab": "The slab has 14 atomic layers, and was built, before its strain, at the bulk's r²SCAN+rVV10 lattice constants. Its lowest two layers are held, as is the underside's ending of H. The top's reconstruction and cover were chosen, and weren't tested against others. The dopant was relaxed from the lattice's sites. No other form, such as an interstitial, was searched for. For this record DFT relaxed all but the 64 held atoms of the slab's 256 (Si₂₂₃SbH₃₂), in a periodic cell of 15.61 by 15.61 Å at 90° (2.44 nm²) that is 30 Å high.", "dft": "Plane-wave PAW DFT in our DFT code, with a cutoff of 510 eV (around which the plane waves fade out), the single k-point (0.25, 0.25), Gaussian smearing of 0.02 eV and a dipole correction. Structures were converged on r²SCAN+rVV10's own forces, to 0.03 eV/Å unless a doubt says otherwise, by our optimiser, in which a learned potential only chooses the next point. Each energy is then a single point with a search for lower electronic states, magnetic ones included. The values in HSE06-D3(BJ), rev-vdW-DF2 and RPBE are such single points on r²SCAN+rVV10's structures, and not those methods' own minima or saddles. RPBE has no dispersion term, so can put a state that dispersion binds, as it does a large adsorbed molecule, far too high. The values on a finer k-mesh are single points on the same structures.", "search": "Each slab was relaxed by DFT from the built lattice, with no search for rebuilt forms, so a lower form may exist.", "warnings": "The optimiser's points go through the program's interface for dynamics, which can warn of a trajectory's energy whenever the search jumps to an unrelated structure. A real change of electronic state at a given structure shows against its single point, and is then listed as a doubt."}, "known_errors": ["This sort of step missed our check against measurements. Against 6 measured segregation enthalpies on Si(001) and Ge(001), r²SCAN+rVV10 was off by 0.29 eV on average (53% of their mean size), and too low in 4. On the same structures the error was 0.30 eV (53%) in HSE06-D3(BJ), 0.26 eV (47%) in rev-vdW-DF2, 0.28 eV (51%) in RPBE. Of 9 differences over 0.3 eV between those cases, r²SCAN+rVV10 had the right sign in 8, and was off by 0.39 eV (72%) on average. The references are all one laboratory's, from growth that may not have reached equilibrium, and no compound was checked.", "On our structures, mostly of non-metals, VASP's single points repeated 133 of r²SCAN+rVV10's barriers to 0.008 eV on average (1% of their mean size), and 159 reaction energies to 0.012 eV (1%). A finer k-mesh moved such values by under 0.01 eV on average (under 1%), and by 0.17 eV at most.", "Segregation energies can depend more on the k-mesh than that average, where the dopant gives a carrier. A dopant can also give its carrier to the surface's own states, and its energy then needn't have levelled off by the deep reference's layer.", "Energies are electronic ones, extrapolated to no smearing, with no zero-point, thermal or entropy terms and no spin–orbit coupling. They hold for this slab and coverage, and the slab's size wasn't varied for this case."], "doubts": ["Some of these results are doubtful; see the notes after them."], "values": [{"quantity": "segregation energy to the top atomic layer", "definition": "The neutral slab's energy with the Sb atom there, less that with it in the ninth atomic layer, so it's negative where the shallower site is favoured. There is one Sb atom to 244 Å² of the face, so neither state is the dilute bulk's.", "eV": {"r²SCAN+rVV10": -1.59, "HSE06-D3(BJ)": -1.47, "rev-vdW-DF2": -1.48, "RPBE": -1.51, "r²SCAN+rVV10 on a finer k-mesh": -1.5}, "agreement": "The slab's 3 methods with dispersion agree on the sign, and span 0.12 eV, or 8% of r²SCAN+rVV10's value. RPBE, without dispersion, has the same sign as r²SCAN+rVV10."}, {"quantity": "segregation energy to the second atomic layer", "definition": "As for the value before, at this site.", "eV": {"r²SCAN+rVV10": -0.44, "HSE06-D3(BJ)": -0.43, "rev-vdW-DF2": -0.46, "RPBE": -0.46, "r²SCAN+rVV10 on a finer k-mesh": -0.41}, "agreement": "The slab's 3 methods with dispersion agree on the sign, and span 0.03 eV, or 7% of r²SCAN+rVV10's value. RPBE, without dispersion, has the same sign as r²SCAN+rVV10."}, {"quantity": "segregation energy to the third atomic layer (between the dimer rows)", "definition": "As for the value before, at this site.", "eV": {"r²SCAN+rVV10": -0.36, "HSE06-D3(BJ)": -0.33, "rev-vdW-DF2": -0.35, "RPBE": -0.37, "r²SCAN+rVV10 on a finer k-mesh": -0.35}, "agreement": "The slab's 3 methods with dispersion agree on the sign, and span 0.03 eV, or 8% of r²SCAN+rVV10's value. RPBE, without dispersion, has the same sign as r²SCAN+rVV10."}, {"quantity": "segregation energy to the third atomic layer (under a dimer row)", "definition": "As for the value before, at this site.", "eV": {"r²SCAN+rVV10": -0.14, "HSE06-D3(BJ)": -0.08, "rev-vdW-DF2": -0.13, "RPBE": -0.13, "r²SCAN+rVV10 on a finer k-mesh": -0.1}, "agreement": "The slab's 3 methods with dispersion agree on the sign, and span 0.06 eV, or 43% of r²SCAN+rVV10's value. RPBE, without dispersion, has the same sign as r²SCAN+rVV10."}, {"quantity": "segregation energy to the fourth atomic layer (between the dimer rows)", "definition": "As for the value before, at this site.", "eV": {"r²SCAN+rVV10": -0.32, "HSE06-D3(BJ)": -0.31, "rev-vdW-DF2": -0.3, "RPBE": -0.31, "r²SCAN+rVV10 on a finer k-mesh": -0.32}, "agreement": "The slab's 3 methods with dispersion agree on the sign, and span 0.02 eV, or 6% of r²SCAN+rVV10's value. RPBE, without dispersion, has the same sign as r²SCAN+rVV10."}, {"quantity": "segregation energy to the fourth atomic layer (under a dimer row)", "definition": "As for the value before, at this site.", "eV": {"r²SCAN+rVV10": -0.27, "HSE06-D3(BJ)": -0.24, "rev-vdW-DF2": -0.22, "RPBE": -0.22, "r²SCAN+rVV10 on a finer k-mesh": -0.22}, "agreement": "The slab's 3 methods with dispersion agree on the sign, and span 0.05 eV, or 19% of r²SCAN+rVV10's value. RPBE, without dispersion, has the same sign as r²SCAN+rVV10."}, {"quantity": "segregation energy to the sixth atomic layer", "definition": "As for the value before, at this site.", "eV": {"r²SCAN+rVV10": -0.13, "HSE06-D3(BJ)": -0.14, "rev-vdW-DF2": -0.11, "RPBE": -0.12, "r²SCAN+rVV10 on a finer k-mesh": -0.12}, "agreement": "The slab's 3 methods with dispersion agree on the sign, and span 0.03 eV, or 23% of r²SCAN+rVV10's value. RPBE, without dispersion, has the same sign as r²SCAN+rVV10."}], "notes": ["HSE06-D3(BJ)'s values are less sure, since the program warned of the state “Sb in the top atomic layer”, the state “Sb in the second atomic layer”, the state “Sb in the third atomic layer (between the dimer rows)”, the state “Sb in the third atomic layer (under a dimer row)”, the state “Sb in the fourth atomic layer (between the dimer rows)”, the state “Sb in the fourth atomic layer (under a dimer row)”, the state “Sb in the sixth atomic layer” and the state “Sb in the ninth atomic layer” (dispersion reference change, gap may close).", "r²SCAN+rVV10 on a finer k-mesh's values are less sure, since the program warned of the state “Sb in the fourth atomic layer (between the dimer rows)” (unconfirmed state)."], "states": {"about": "All of these are r²SCAN+rVV10's, unless a key names another method. An atom's number is its place in the cell, and a bonded neighbour is any atom within about 1.3 times the sum of the covalent radii, which at a saddle can be a mere contact. Bader's charges are left out where their basins were doubtful, and on a slab with covalent bonds between like atoms, where their signs can mislead. Löwdin's are on another scale, and are too positive by the electrons that their orbitals miss, as their mean shows. Atoms' moments are Hirshfeld's. A slab's gap and edges are those of the whole thin slab at its k-points, surface states and underside included, so they aren't the material's own. Those points omit Γ, so they can overstate even the slab's gap, and serve only to compare states. The dipole is the whole cell's, and is positive where its positive end is on top.", "each": [{"state": "Sb in the top atomic layer", "formula": "Si₂₂₃SbH₃₂", "forms_relaxed_by_dft": 2, "bonded_neighbours_Å": {"Sb11": "Si27 2.63, Si23 2.63, Si12 2.64"}, "loewdin_charges_e": {"Sb11": 0.14, "mean of all atoms": 0.04}, "moments_muB": {"cell": 1.0, "Si12": 0.54}, "gap_eV": {"r²SCAN+rVV10": 0.37, "HSE06-D3(BJ)": 0.67}, "band_edges_from_the_vacuum_eV": {"r²SCAN+rVV10": {"highest_filled": -5.13, "lowest_empty": -4.77}, "HSE06-D3(BJ)": {"highest_filled": -5.23, "lowest_empty": -4.57}}, "dipole_e_Å": -0.27, "positions_Å": "Sb11 8.47 7.80 24.75; Si12 11.04 7.80 24.15; Si23 7.92 5.86 23.06; Si27 7.92 9.75 23.06"}, {"state": "Sb in the second atomic layer", "formula": "Si₂₂₃SbH₃₂", "forms_relaxed_by_dft": 5, "bonded_neighbours_Å": {"Sb23": "Si11 2.56, Si39 2.60, Si38 2.62, Si7 2.65"}, "loewdin_charges_e": {"Sb23": 0.31, "mean of all atoms": 0.04}, "moments_muB": {"cell": 1.0, "Si8": 0.21, "Si11": 0.14, "Si3": 0.11}, "gap_eV": {"r²SCAN+rVV10": 0.2, "HSE06-D3(BJ)": 0.33}, "band_edges_from_the_vacuum_eV": {"r²SCAN+rVV10": {"highest_filled": -5.01, "lowest_empty": -4.81}, "HSE06-D3(BJ)": {"highest_filled": -4.95, "lowest_empty": -4.63}}, "dipole_e_Å": -0.37, "positions_Å": "Si7 8.58 3.70 24.75; Si11 8.92 8.00 23.90; Sb23 7.87 5.75 23.23; Si38 5.68 5.86 21.80; Si39 9.85 5.84 21.55"}, {"state": "Sb in the third atomic layer (between the dimer rows)", "formula": "Si₂₂₃SbH₃₂", "forms_relaxed_by_dft": 2, "bonded_neighbours_Å": {"Sb38": "Si58 2.61, Si54 2.61, Si22 2.61, Si23 2.61"}, "loewdin_charges_e": {"Sb38": 0.33, "mean of all atoms": 0.04}, "moments_muB": {"cell": 1.0}, "gap_eV": {"r²SCAN+rVV10": 0.11, "HSE06-D3(BJ)": 0.14}, "band_edges_from_the_vacuum_eV": {"r²SCAN+rVV10": {"highest_filled": -4.98, "lowest_empty": -4.87}, "HSE06-D3(BJ)": {"highest_filled": -4.86, "lowest_empty": -4.72}}, "dipole_e_Å": -0.44, "positions_Å": "Si22 3.57 5.98 23.26; Si23 8.13 5.72 23.26; Sb38 5.85 5.85 21.98; Si54 5.83 3.76 20.43; Si58 5.88 7.95 20.43"}, {"state": "Sb in the third atomic layer (under a dimer row)", "formula": "Si₂₂₃SbH₃₂", "forms_relaxed_by_dft": 2, "bonded_neighbours_Å": {"Sb39": "Si55 2.55, Si59 2.55, Si24 2.60, Si23 2.60, Si11 3.20, Si8 3.21"}, "loewdin_charges_e": {"Sb39": 0.4, "mean of all atoms": 0.04}, "moments_muB": {"cell": 1.0, "Si8": 0.18, "Si11": 0.18, "Si16": 0.11, "Si3": 0.11}, "gap_eV": {"r²SCAN+rVV10": 0.18, "HSE06-D3(BJ)": 0.3}, "band_edges_from_the_vacuum_eV": {"r²SCAN+rVV10": {"highest_filled": -5.01, "lowest_empty": -4.83}, "HSE06-D3(BJ)": {"highest_filled": -4.95, "lowest_empty": -4.65}}, "dipole_e_Å": -0.44, "positions_Å": "Si8 10.74 3.89 23.91; Si11 8.77 7.82 23.91; Si23 7.81 5.77 23.30; Si24 11.70 5.94 23.30; Sb39 9.75 5.85 21.58; Si55 9.73 3.72 20.17; Si59 9.78 7.98 20.17"}, {"state": "Sb in the fourth atomic layer (between the dimer rows)", "formula": "Si₂₂₃SbH₃₂", "forms_relaxed_by_dft": 2, "bonded_neighbours_Å": {"Sb58": "Si75 2.60, Si38 2.60, Si42 2.60, Si74 2.61"}, "loewdin_charges_e": {"Sb58": 0.32, "mean of all atoms": 0.04}, "moments_muB": {"cell": 1.0}, "gap_eV": {"r²SCAN+rVV10": 0.12, "HSE06-D3(BJ)": 0.16}, "band_edges_from_the_vacuum_eV": {"r²SCAN+rVV10": {"highest_filled": -4.99, "lowest_empty": -4.87}, "HSE06-D3(BJ)": {"highest_filled": -4.88, "lowest_empty": -4.72}}, "dipole_e_Å": -0.53, "positions_Å": "Si38 5.84 5.68 22.06; Si42 5.84 9.93 22.06; Sb58 5.88 7.80 20.55; Si74 3.83 7.80 18.94; Si75 7.92 7.80 18.94"}, {"state": "Sb in the fourth atomic layer (under a dimer row)", "formula": "Si₂₂₃SbH₃₂", "forms_relaxed_by_dft": 2, "bonded_neighbours_Å": {"Sb59": "Si76 2.55, Si75 2.56, Si43 2.60, Si39 2.60"}, "loewdin_charges_e": {"Sb59": 0.26, "mean of all atoms": 0.04}, "moments_muB": {"cell": 1.0, "Si11": 0.25, "Si8": 0.12, "Si16": 0.12}, "gap_eV": {"r²SCAN+rVV10": 0.21, "HSE06-D3(BJ)": 0.35}, "band_edges_from_the_vacuum_eV": {"r²SCAN+rVV10": {"highest_filled": -5.06, "lowest_empty": -4.85}, "HSE06-D3(BJ)": {"highest_filled": -5.02, "lowest_empty": -4.67}}, "dipole_e_Å": -0.49, "positions_Å": "Si39 9.75 5.63 21.78; Si43 9.75 9.98 21.78; Sb59 9.79 7.80 20.37; Si75 7.64 7.80 18.98; Si76 11.93 7.80 18.97"}, {"state": "Sb in the sixth atomic layer", "formula": "Si₂₂₃SbH₃₂", "forms_relaxed_by_dft": 2, "bonded_neighbours_Å": {"Sb87": "Si102 2.56, Si75 2.57, Si71 2.57, Si103 2.58"}, "loewdin_charges_e": {"Sb87": 0.33, "mean of all atoms": 0.04}, "moments_muB": {"cell": 1.0, "Si8": 0.11, "Si11": 0.11}, "gap_eV": {"r²SCAN+rVV10": 0.13, "HSE06-D3(BJ)": 0.19}, "band_edges_from_the_vacuum_eV": {"r²SCAN+rVV10": {"highest_filled": -5.01, "lowest_empty": -4.88}, "HSE06-D3(BJ)": {"highest_filled": -4.91, "lowest_empty": -4.72}}, "dipole_e_Å": -0.72, "positions_Å": "Si71 7.73 3.73 19.19; Si75 7.78 7.97 19.20; Sb87 7.76 5.85 17.73; Si102 5.69 5.85 16.22; Si103 9.91 5.85 16.30"}, {"state": "Sb in the ninth atomic layer", "formula": "Si₂₂₃SbH₃₂", "forms_relaxed_by_dft": 2, "bonded_neighbours_Å": {"Sb139": "Si122 2.57, Si151 2.57, Si155 2.57, Si123 2.58"}, "loewdin_charges_e": {"Sb139": 0.33, "mean of all atoms": 0.04}, "moments_muB": {"cell": 1.0}, "gap_eV": {"r²SCAN+rVV10": 0.12, "HSE06-D3(BJ)": 0.15}, "band_edges_from_the_vacuum_eV": {"r²SCAN+rVV10": {"highest_filled": -5.01, "lowest_empty": -4.88}, "HSE06-D3(BJ)": {"highest_filled": -4.89, "lowest_empty": -4.74}}, "dipole_e_Å": -1.05, "positions_Å": "Si122 5.68 7.80 15.13; Si123 9.92 7.80 15.19; Sb139 7.81 7.80 13.70; Si151 7.81 5.69 12.23; Si155 7.81 9.91 12.23"}]}, "notes_on_the_results": {"doubts": ["In the deep reference the dopant's carrier lies mostly on atoms of the surface. So that is no neutral dopant in the bulk, and each value depends on the reference's depth, through the two charges' attraction."]}, "run_times": ["a run of our DFT code that needed more memory, 19 runs (256 atoms): 1,313 to 4,245 s each on 16 vCPUs (AMD EPYC, Intel Xeon).", "r²SCAN+rVV10 relaxation in our DFT code, with the learned potential PET-MAD choosing the steps, 19 runs (256 atoms): 786 to 2,632 s each on 32 vCPUs (AMD EPYC, Intel Xeon).", "r²SCAN+rVV10 single point in our DFT code, with a search for lower electronic states, 19 runs (256 atoms): 355 to 2,526 s each on 16 vCPUs (AMD EPYC, Intel Xeon, Intel Xeon 6975P-C).", "rev-vdW-DF2 single point in our DFT code, with a search for lower electronic states, 8 runs (256 atoms): 245 to 1,333 s each on 16 vCPUs (AMD EPYC, Intel Xeon, Intel Xeon 6975P-C).", "RPBE single point in our DFT code, with a search for lower electronic states, 8 runs (256 atoms): 366 to 655 s each on 16 vCPUs (AMD EPYC, Intel Xeon, Intel Xeon 6975P-C).", "HSE06-D3(BJ) single point in our DFT code, with a search for lower electronic states, 8 runs (256 atoms): 38 to 50 s each on one H100.", "r²SCAN+rVV10 single point in our DFT code, with a search for lower electronic states, 8 runs (256 atoms): 765 to 1,165 s each on 60 vCPUs (AMD EPYC)."]}